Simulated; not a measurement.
{"formula": "LaNiRhGaSb", "space_group": "P4/nmm", "property": "electric field gradients and quadrupole couplings", "method": {"name": "r²SCAN", "program": "our DFT code", "known_error": "In our tests on 74 crystals, 83 quadrupole couplings of various elements lay typically 10% from the measured ones, and within 25% four times in five, though small ones can be far off."}, "notes": ["The gradients are for atoms at rest. Vzz is the tensor's principal value of largest size. A coupling is the size of eQVzz/h, for the isotope's tabulated quadrupole moment Q (Stone, IAEA, INDC(NDS)-0833, 2021).", "Spin–orbit coupling is left out, which can move the gradients at and beside Sb. In our tests it moved some heavy elements' by next to nothing, and Bi's in Bi₂Se₃ by over half.", "The gradient at Ni is less sure than the known error says. In our repeats of gradients over 0.3 × 10²¹ V/m² that passed our other checks, our DFT code's and VASP's sizes differed by over a quarter at 17 of 48 sites of Ni and 12 of 44 of Ir, against 4% of all others."], "caution": "Some of these results are doubtful; see the notes after them.", "values": {"sites": {"La": {"Vzz_1e21_V_per_m2": -1.5, "asymmetry": 0.0, "isotope": "139La", "quadrupole_coupling_size_MHz": 7.49, "highest_NQR_line_MHz": 1.6}, "Ni": {"Vzz_1e21_V_per_m2": 0.55, "asymmetry": 0.0, "isotope": "61Ni", "quadrupole_coupling_size_MHz": 2.17, "highest_NQR_line_MHz": 1.09}, "Rh": {"Vzz_1e21_V_per_m2": -2.49, "asymmetry": 0.0}, "Ga": {"Vzz_1e21_V_per_m2": 6.26, "asymmetry": 0.0, "isotope": "69Ga", "quadrupole_coupling_size_MHz": 25.9, "highest_NQR_line_MHz": 12.9}, "Sb": {"Vzz_1e21_V_per_m2": 4.67, "asymmetry": 0.0, "Vzz_axis": "along c (towards a neighbouring Rh)", "isotope": "121Sb", "quadrupole_coupling_size_MHz": 61.3, "highest_NQR_line_MHz": 18.4}}}, "structure": {"origin_choice": 2, "cell": {"a": 4.469, "c": 9.86}, "sites": [["La", "2c", 0.25, 0.25, 0.2377], ["Ni", "2a", 0.75, 0.25, 0], ["Rh", "2c", 0.25, 0.25, 0.6043], ["Ga", "2b", 0.75, 0.25, 0.5], ["Sb", "2c", 0.25, 0.25, 0.8699]], "relaxed_in": "r²SCAN", "starting_structure": "a calculated one from the Open Quantum Materials Database"}, "ground_state": {"method": "r²SCAN", "program": "our DFT code", "energy_above_hull_meV_per_atom": 86, "magnetic_order": "none"}, "notes_on_the_results": {"notes": ["By Löwdin's projections, Sb's p orbital along the axis of Vzz holds 1.18 electrons, and the two across it 1.25 each on average. These counts move charge from anions to cations, so they compare only between sites with like neighbours, and to about 0.03 electron. In our tests an imbalance of under 0.2 electron followed the gradient poorly.", "At La, Ni, Rh and Ga, a coarser mesh of k-points may change the gradient by up to a quarter, or by 0.04 × 10²¹ V/m² where it is small."]}, "run_times": {"this_property": ["Our DFT code, r²SCAN single point with electric field gradients, 2 runs (10 atoms): 18 s (968 k-points) and 26 s (1,944 k-points) on 16 vCPUs (AMD EPYC).", "Our DFT code, r²SCAN single point (10 atoms, 432 k-points): 38 s on 4 vCPUs (AMD EPYC).", "Together these used 14 vCPU-minutes."]}}